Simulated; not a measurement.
{"material": "amorphous C₅₄Si₄₆ at 2.441 g/cm³", "family": "covalent amorphous films", "design": {"base": "Si", "second": "C", "second_percent": 54, "third": null, "third_percent": 0, "fourth": null, "fourth_percent": 0, "packing": 93}, "nominal_atomic_percent": {"C": 54.0, "Si": 46.0}, "method": "One cell of this glass, which learned potentials quenched from the melt and DFT then relaxed. One cell's values scatter about the glass's. Springs hindered gas molecules from forming while it was hot, and where there is Si they also hinder any O from bonding to C or H. The density is an input. So fast a quench leaves far more dangling bonds than a real film has, and the composition may really crystallise or unmix. VASP then calculated the cells in r²SCAN+rVV10 at one k-point, without spin. A cell counts as relaxed if no force is over 0.15 eV/Å. A learned potential proposes how the ions follow a strain or a field, and directions in which it slides are pinned. That can leave one cell's modulus a fifth too high. The moduli are Voigt's averages, an upper bound. Neighbours are counted within 0.4 Å of the sum of their covalent radii but not across four-membered rings, and their means are over the atoms other than hydrogen. The mean bond length averages each kind of bond's median, and leaves out bonds to hydrogen. The formation energy is from the elements' crystals and molecules, whose runs had their own cutoff and k-meshes, with no correction. The electrons' responses are plain r²SCAN's. The spectrum is of independent electrons on a finer mesh, with the empty bands raised by HSE06's shift. The index is at 633 nm, from ε∞ in a finite field, with that spectrum's dispersion. A defect's absorption can pull a cell's index below √ε∞.", "check_against_measurements": {"summary": "Against measurements on deposited films, at their measured densities, this method's mean error, and its root-mean-square error in a change, were: Young's modulus 15% high and 31% (9 cases, and 4 with no value); index 31% high and 76% (10 cases, and 7 with no value); dielectric constant κ 4% low and 23% (13 cases, and 1 with no value). Over amorphous materials of all sorts, they were 1% high and 2% for 50 bond lengths, and 1% high and 13% for 53 coordination numbers. The index did no better than predicting no change. No formation energy or thermal conductivity was compared.", "properties": {"Young's modulus": {"bar": "missed, with an error in a change of 31%, against a bar of 22% and 143% for predicting no change", "least_change_taken_as_resolved": "37%"}, "dielectric constant κ": {"bar": "missed, with an error in a change of 23%, against a bar of 15% and 40% for predicting no change", "least_change_taken_as_resolved": "27%"}, "mean bond length": {"bar": "missed, with an error in a change of 2.7% among films, against a bar of 2% and 22% for predicting no change", "least_change_taken_as_resolved": "4%"}, "mean coordination number": {"bar": "missed, with an error in a change of 13% (15% among films), against a bar of 10% and 69% for predicting no change", "least_change_taken_as_resolved": "17%"}}, "failed": {"refractive index": "an error in a change of 76%, against a bar of 3.5% and 18% for predicting no change"}}, "atoms_in_the_cell": {"C": 54, "Si": 46}, "density_g_per_cm3": 2.441, "youngs_modulus_gpa": 231.858, "mean_coordination": 3.7, "mean_bond_length_angstrom": 1.898, "formation_energy_ev_per_atom": 0.309, "pressure_gpa": -12.238, "bulk_modulus_gpa": 106.526, "shear_modulus_gpa": 101.939, "hse06_gap_between_levels_at_gamma_ev": 0.475, "failures": ["It gave no response to a field. Its ε∞ was very uneven or far too large, as a level in the gap can make it, and is left out."], "structure_from_the_learned_potential": {"cubic_cell_side_angstrom": 10.97, "positions_angstrom": {"C": [[5.093, 10.081, 8.698], [5.308, 0.05, 0.933], [5.03, 6.263, 4.915], [2.83, 10.568, 2.657], [3.554, 5.268, 0.307], [2.378, 5.159, 6.096], [1.216, 2.215, 9.454], [4.587, 4.066, 6.951], [3.426, 4.804, 9.81], [9.71, 6.601, 0.701], [10.035, 4.287, 3.087], [10.323, 0.295, 10.046], [9.349, 2.607, 8.135], [0.119, 7.902, 6.665], [6.295, 1.336, 6.65], [0.804, 6.639, 9.53], [2.029, 7.719, 1.434], [7.865, 9.144, 2.111], [10.525, 4.827, 6.094], [9.111, 5.713, 8.595], [3.383, 0.519, 5.368], [4.797, 8.008, 2.25], [0.334, 10.334, 4.585], [2.556, 10.597, 10.615], [6.767, 7.311, 0.065], [8.086, 9.529, 6.446], [7.51, 4.411, 5.7], [8.556, 9.337, 3.311], [1.423, 2.281, 4.009], [9.254, 3.314, 10.857], [10.741, 7.204, 3.6], [1.253, 10.263, 7.84], [10.171, 1.248, 2.147], [8.921, 8.529, 9.062], [0.442, 5.082, 9.583], [4.6, 1.9, 9.469], [2.886, 6.305, 7.106], [0.978, 5.034, 5.478], [3.372, 3.853, 6.039], [2.262, 9.351, 7.847], [9.529, 2.012, 5.125], [7.439, 0.711, 9.522], [8.282, 9.754, 0.851], [6.286, 6.755, 7.84], [3.818, 7.687, 9.925], [5.609, 9.654, 4.492], [9.163, 10.511, 7.025], [7.582, 6.354, 3.054], [6.006, 9.119, 8.766], [3.181, 2.378, 1.33], [2.655, 8.251, 4.65], [6.666, 3.752, 8.587], [2.43, 5.112, 3.087], [0.063, 9.398, 1.43]], "Si": [[3.137, 4.167, 1.584], [10.283, 7.328, 8.385], [7.422, 8.461, 7.783], [3.634, 7.106, 0.772], [0.402, 7.511, 0.453], [10.383, 2.144, 9.677], [10.696, 1.162, 4.004], [4.719, 3.619, 8.895], [10.437, 9.113, 3.281], [3.961, 1.128, 0.052], [2.441, 1.453, 2.62], [2.274, 10.145, 4.396], [6.783, 5.625, 4.457], [2.696, 2.173, 5.385], [9.703, 5.137, 10.384], [10.796, 6.589, 5.392], [5.776, 0.861, 8.502], [6.282, 3.236, 6.698], [10.861, 9.839, 6.464], [8.428, 7.976, 10.81], [1.706, 7.087, 3.182], [0.938, 4.144, 3.789], [1.783, 3.829, 9.751], [3.554, 5.126, 4.565], [1.903, 9.667, 1.249], [7.937, 2.627, 9.42], [6.881, 10.833, 0.139], [5.672, 7.482, 9.614], [2.698, 6.424, 9.03], [9.96, 10.792, 0.889], [4.702, 9.971, 2.308], [1.208, 0.369, 9.49], [2.09, 7.92, 6.533], [5.148, 0.176, 5.595], [9.43, 6.105, 2.588], [4.528, 7.996, 4.167], [8.88, 1.396, 6.651], [7.447, 5.326, 7.928], [10.183, 4.387, 7.882], [9.019, 10.479, 8.958], [3.426, 9.454, 9.372], [7.482, 9.435, 4.764], [4.818, 6.045, 6.82], [6.637, 7.578, 1.885], [9.713, 2.914, 1.722], [9.273, 3.805, 4.995]]}}, "structure_relaxed_by_dft": {"cubic_cell_side_angstrom": 10.97, "positions_angstrom": {"C": [[5.062, 10.073, 8.715], [5.326, 0.048, 0.963], [5.019, 6.246, 4.901], [2.833, 10.551, 2.658], [3.533, 5.259, 0.3], [2.395, 5.14, 6.097], [1.239, 2.228, 9.51], [4.584, 4.065, 6.947], [3.457, 4.811, 9.792], [9.699, 6.61, 0.69], [10.025, 4.299, 3.081], [10.337, 0.304, 10.06], [9.447, 2.64, 8.161], [0.128, 7.9, 6.663], [6.02, 1.306, 6.657], [0.811, 6.666, 9.528], [2.026, 7.723, 1.429], [7.84, 9.152, 2.102], [10.536, 4.838, 6.096], [9.117, 5.734, 8.559], [3.256, 0.441, 5.392], [4.771, 8.002, 2.243], [0.311, 10.316, 4.56], [2.573, 10.581, 10.616], [6.769, 7.283, 0.065], [8.077, 9.64, 6.464], [7.529, 4.45, 5.756], [8.522, 9.368, 3.304], [1.419, 2.278, 3.992], [9.248, 3.324, 10.853], [10.727, 7.213, 3.585], [1.269, 10.264, 7.841], [10.13, 1.252, 2.14], [8.926, 8.544, 9.054], [0.45, 5.094, 9.572], [4.631, 1.907, 9.504], [2.895, 6.306, 7.101], [0.987, 5.05, 5.459], [3.341, 3.827, 6.068], [2.273, 9.329, 7.852], [9.611, 2.043, 5.128], [7.444, 0.719, 9.504], [8.28, 9.739, 0.825], [6.303, 6.753, 7.815], [3.84, 7.672, 9.918], [5.55, 9.645, 4.508], [9.201, 10.544, 7.047], [7.571, 6.355, 3.047], [6.0, 9.139, 8.744], [3.202, 2.361, 1.365], [2.621, 8.219, 4.634], [6.682, 3.742, 8.554], [2.405, 5.124, 3.078], [0.06, 9.396, 1.417]], "Si": [[3.097, 4.164, 1.57], [10.297, 7.329, 8.37], [7.431, 8.462, 7.787], [3.632, 7.098, 0.769], [0.397, 7.529, 0.457], [10.41, 2.16, 9.739], [10.721, 1.15, 3.962], [4.745, 3.648, 8.882], [10.42, 9.109, 3.269], [3.963, 1.114, 0.087], [2.502, 1.439, 2.663], [2.231, 10.103, 4.379], [6.774, 5.635, 4.468], [2.659, 2.144, 5.411], [9.693, 5.155, 10.367], [10.82, 6.589, 5.382], [5.76, 0.853, 8.484], [6.254, 3.168, 6.701], [10.9, 9.829, 6.453], [8.439, 7.959, 10.793], [1.693, 7.077, 3.17], [0.931, 4.141, 3.782], [1.82, 3.849, 9.778], [3.536, 5.092, 4.566], [1.908, 9.666, 1.247], [7.958, 2.638, 9.398], [6.882, 10.843, 0.137], [5.684, 7.439, 9.597], [2.704, 6.421, 9.023], [9.948, 10.799, 0.89], [4.694, 9.961, 2.337], [1.224, 0.371, 9.498], [2.1, 7.909, 6.525], [5.013, 0.15, 5.623], [9.429, 6.115, 2.579], [4.488, 7.968, 4.167], [9.245, 1.446, 6.716], [7.485, 5.292, 7.789], [10.25, 4.429, 7.904], [9.034, 10.491, 8.97], [3.423, 9.427, 9.378], [7.433, 9.461, 4.766], [4.805, 6.045, 6.807], [6.601, 7.573, 1.897], [9.684, 2.925, 1.722], [9.293, 3.847, 5.015]]}}, "run_times": ["melt and quenches on learned NEPs in LAMMPS, and an anneal on PET-MAD-S 1.6, 6 runs (100 atoms): 3,160 to 5,399 s each on 4 vCPUs (AMD EPYC, Intel Xeon).", "r²SCAN+rVV10 relaxation in VASP, 6 runs (100 atoms): 525 to 880 s each on 16 vCPUs (AMD EPYC).", "r²SCAN response to a field in VASP, 3 runs (100 atoms): 2,096 to 2,686 s each on 16 vCPUs (AMD EPYC).", "r²SCAN+rVV10 force constants in VASP, 3 runs (100 atoms): 685 to 815 s each on 16 vCPUs (AMD EPYC).", "r²SCAN+rVV10 elastic constants in VASP, 6 runs (100 atoms): 644 to 1,517 s each on 16 vCPUs (AMD EPYC, Intel Xeon).", "HSE06 levels in VASP, 4 runs (100 atoms): 74 to 810 s each on 16 vCPUs (AMD EPYC, Intel Xeon).", "r²SCAN optical spectrum in VASP, 4 runs (100 atoms): 408 to 867 s each on 16 vCPUs (AMD EPYC).", "r²SCAN response to a field in VASP (again, by damped steps, as the Born charges had missed their sum rule) (100 atoms): 2,747 s on 16 vCPUs (Intel Xeon).", "r²SCAN response to a field in VASP, with no result: 120 s on 16 vCPUs (AMD EPYC)."]}